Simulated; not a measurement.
{"formula": "GaGeTe3", "space_group": "Cmc2_1", "property": "electric field gradients and quadrupole couplings", "method": {"name": "r²SCAN+rVV10", "program": "dft", "known_error": "In our tests on 74 crystals, 83 quadrupole couplings of various elements lay typically 10% from the measured ones, and within 25% four times in five, though small ones can be far off."}, "notes": ["The gradients are for atoms at rest. Vzz is the tensor's principal value of largest size. A coupling is the size of eQVzz/h, for the isotope's tabulated quadrupole moment Q (Stone, IAEA, INDC(NDS)-0833, 2021). A site's number counts its element's sites in the structure's order.", "Spin–orbit coupling is left out, which can move the gradients at and beside Te. In our tests it moved some heavy elements' by next to nothing, and Bi's in Bi₂Se₃ by over half."], "caution": "Some of these results are doubtful; see the notes after them.", "structure": {"cell": {"a": 4.066, "b": 21.226, "c": 6.875}, "sites": [["Ga", "4a", 0, 0.123, 0], ["Ge", "4a", 0, 0.3356, 0.0663], ["Te", "4a", 0, 0.0975, 0.3694], ["Te", "4a", 0, 0.2297, 0.8081], ["Te", "4a", 0, 0.4383, 0.3393]], "relaxed_in": "r²SCAN+rVV10", "starting_structure": "a calculated one from the Alexandria database"}, "values": {"sites": {"Ga": {"Vzz_1e21_V_per_m2": -2.73, "asymmetry": 0.14, "Vzz_axis": "at 18° to its shortest bond (to Te)", "isotope": "69Ga", "quadrupole_coupling_size_MHz": 11.3, "highest_NQR_line_MHz": 5.67}, "Ge": {"Vzz_1e21_V_per_m2": -0.84, "asymmetry": 0.96, "isotope": "73Ge", "quadrupole_coupling_size_MHz": 3.98, "highest_NQR_line_MHz": 0.61}, "Te1": {"Vzz_1e21_V_per_m2": 17.5, "asymmetry": 0.63}, "Te2": {"Vzz_1e21_V_per_m2": -20.0, "asymmetry": 0.29}, "Te3": {"Vzz_1e21_V_per_m2": -9.02, "asymmetry": 0.49}}}, "ground_state": {"method": "r²SCAN+rVV10", "program": "dft", "energy_above_hull_meV_per_atom": 72, "magnetic_order": "none"}, "notes_on_the_results": {"notes": ["Among the atoms of Ga, Vzz lies along 2 different directions.", "By Löwdin's projections, Ga's p orbital along the axis of Vzz holds 0.67 electrons, and the two across it 0.63 each on average. These counts move charge from anions to cations, so they compare only between sites with like neighbours, and to about 0.03 electron. In our tests an imbalance of under 0.2 electron followed the gradient poorly.", "At Ge, Te1, Te2 and Te3, a coarser mesh of k-points may change the gradient by up to a quarter, or by 0.04 × 10²¹ V/m² where it is small.", "Where the asymmetry is near 1, Vzz's sign and axis say little."]}, "run_times": {"this_property": ["r²SCAN+rVV10 single point with electric field gradients, 2 runs (10 atoms): 33 s (864 k-points) and 51 s (1,280 k-points) on 16 vCPUs (AMD EPYC).", "r²SCAN+rVV10 single point (10 atoms, 336 k-points): 31 s on 16 vCPUs (AMD EPYC).", "Together these used 31 vCPU-minutes."]}}